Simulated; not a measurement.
{"formula": "HfBi4", "space_group": "P4/mcc", "property": "orbital make-up of the electronic states", "method": {"name": "r²SCAN+rVV10, with Löwdin's projections of the states", "program": "our DFT code", "known_error": "In our tests on 61 crystals, our DFT code and VASP agreed within 0.05 eV on a centre and 1 point on a share nine times in ten, but another choice of orbitals often changes a share by 10 to 60% of itself, and typically moves a centre by 0.1 eV, or by 0.3 for an early metal's d and 0.7 for a metal's p."}, "notes": ["Our DFT code projects the states on free atoms' orbitals, made orthogonal by Löwdin's method, and our own script averages over energy, so counts and shares are approximate.", "A shell's centre is the mean energy of the middle 80% of its filled states, over all its element's atoms, and its marks are the means around their 10% and 90% points. Its count includes its share of the bonds, so a formally empty shell has one too.", "Energies are from the Fermi level, and states are counted down to −17 eV. A shell may have gaps between its marks, so its centre is a mean and needn't be a level. Weight in a distant band can pull a mark far out, and the centre too.", "Densities of states are of both spins, and are converged to about 5%, except beside narrow peaks and in dips. Those at the Fermi level are averaged over about 0.1 eV, so beside a steep edge they take in its tail.", "The rest of the states lies in shells that aren't named, such as most elements' outer s, or in no orbital, as between the atoms. Most metals' empty p shells aren't projected on, so their neighbours' counts and shares take in part of that weight.", "These states are calculated without spin–orbit coupling, which would split Bi 6p and Hf 5d."], "values": {"filled_shells": {"Hf 5d": {"electrons_per_atom": 3.3, "centre_eV": -1.74, "lower_mark_eV": null, "upper_mark_eV": -0.3}, "Bi 6s": {"electrons_per_atom": 1.9, "centre_eV": -10.7, "lower_mark_eV": -12.3, "upper_mark_eV": -6.5}, "Bi 6p": {"electrons_per_atom": 3.1, "centre_eV": -2.44, "lower_mark_eV": -5.8, "upper_mark_eV": -0.5}}, "states_at_the_fermi_level_per_eV_per_atom": 0.7, "mean_states_per_eV_per_atom_in_ranges_from_the_fermi_level": {"−1.5 to 0 eV": 0.8, "−0.3 to 0 eV": 0.72, "0 to 0.3 eV": 0.65, "0 to 1.5 eV": 0.49}, "shares_at_the_fermi_level_percent": {"Bi 6p": 64, "Hf 5d": 29, "Bi 6s": 4, "the rest": 3}, "states_at_the_fermi_level_per_eV_per_atom_of_its_element": {"Hf 5d": 1.0, "Bi 6s": 0.039, "Bi 6p": 0.56}}, "structure": {"cell": {"a": 7.185, "c": 5.87}, "sites": [["Hf", "2a", 0, 0, 0.25], ["Bi", "8m", 0.1606, 0.3395, 0]], "relaxed_in": "r²SCAN+rVV10", "starting_structure": "a calculated one, made by putting other elements into a structure from the Materials Project or the Crystallography Open Database and relaxing it with the learned potential PET-OMat"}, "ground_state": {"method": "r²SCAN+rVV10", "program": "our DFT code", "energy_above_hull_meV_per_atom": 118, "magnetic_order": "none"}, "notes_on_the_results": {"notes": ["Part of Hf 5d lies far down, among the s bands, which pull its lower mark down to −7.5 eV, so that isn't given as a value.", "Within 1.5 eV of the Fermi level the density of states, per eV and atom and averaged over about 0.1 eV, is highest (1.01) at −0.65 eV. It stays above half of that from −2.53 to +0.33 eV, which reaches beyond those 1.5 eV. Within 1.5 eV of the Fermi level it is lowest (0.25) at +0.80 eV."]}, "run_times": {"this_property": ["Our DFT code, r²SCAN+rVV10 single point with density of states (10 atoms, 150 k-points, 891-point k-mesh for the density of states): 23 s on 16 vCPUs (AMD EPYC)."]}}